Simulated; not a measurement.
{"formula": "La2MgPd4Sn3", "space_group": "P-4m2", "property": "optical response and colour of a metal", "method": {"name": "r²SCAN", "program": "dft", "known_error": "In our tests on 21 metals, its reflectance near 633 nm missed the measured one by 4 percentage points in the median, but by 19 to 28 in copper, TiN and AuAl₂, and in an earlier test by 38 in VN."}, "notes": ["The spectrum is that of independent particles, without local fields or spin–orbit coupling. The free electrons' damping isn't calculated, but taken as 0.1 eV. The transitions between bands are smeared by 0.1 eV, and their lifetimes, which would smooth peaks and dips, are left out.", "A reflectance is a flat surface's at normal incidence, and the colour is that of its mirror reflection in daylight. They and ε are means over polarisations. The film is free-standing and has that mean ε, and the sunlight is AM1.5G. The sphere is far smaller than the wavelength, and a value for a range is a mean over photon energy. The dip is the lowest clear local minimum from 390 to 750 nm, and its place is only rough.", "r²SCAN misplaces the f levels of La, so the transitions from or to them are unreliable.", "The lowest plasmon is taken as the first energy at which ε₁ rises through zero with an ε₂ under 2, or under 5 if that zero is sharp. The strongest peak of energy loss can lie far higher. Over 8 eV ε₁ often grazes zero, so the plasmon can be many eV wide, and another zero could have counted. Its energy hasn't been tested against measurement."], "structure": {"cell": {"a": 4.593, "c": 10.663}, "sites": [["La", "2g", 0, 0.5, 0.2606], ["Mg", "1a", 0, 0, 0], ["Pd", "1c", 0.5, 0.5, 0.5], ["Pd", "1d", 0, 0, 0.5], ["Pd", "2g", 0, 0.5, 0.8731], ["Sn", "1b", 0.5, 0.5, 0], ["Sn", "2g", 0, 0.5, 0.6287]], "relaxed_in": "r²SCAN", "starting_structure": "a calculated one from the Alexandria database"}, "values": {"unscreened_plasma_energy_of_free_electrons_eV": 3.7, "least_unscreened_plasma_energy_over_polarisations_eV": 3.0, "polarisation_of_plasmon_and_onset": "across c", "lowest_plasmon_eV": 11.51, "interband_onset_eV": null, "reflectance_percent": {"450 nm": 31, "550 nm": 51, "633 nm": 52, "650 nm": 52}, "permittivity_at_633_nm": {"ε1": -2.4, "ε2": 13}, "dip_in_reflectance": {"wavelength_nm": 440, "reflectance_percent": 30}, "interband_ε2": {"0.5 eV": 97, "0.75 eV": 41, "1 eV": 23, "1.25 eV": 18, "1.5 eV": 14, "2 eV": 13, "3 eV": 9.0, "5 eV": 6.6}, "plasmonic_quality_−ε1/ε2_at_633_nm": 0.19, "colour_CIELAB": {"L*": 76, "a*": -5, "b*": 19, "C*": 20}, "sunlight_absorbed_by_an_opaque_piece_percent": 42, "daylight_through_a_10_nm_film_percent": 38, "width_of_hyperbolic_range_eV": 0.0, "absorption_of_a_small_sphere_in_water_um2_per_um3": {"400 to 700 nm": 24, "700 to 1350 nm": 7.7}, "mean_interband_ε2_from_800_to_2500_nm": 33}, "ground_state": {"method": "r²SCAN", "program": "dft", "energy_above_hull_meV_per_atom": 22, "magnetic_order": "none"}, "notes_on_the_results": {"notes": ["The free electrons' plasma energy is 3.70 eV (4.0 across c and 3.0 along c). The plasmon is given for light polarised across c, where the crystal conducts best. That polarisation's ε₁ first rises through zero at 2.62 eV, but with an ε₂ of 6.8 that is too damped to count as a plasmon. The lowest zero that is sharp, or has little loss, is the plasmon at 11.51 eV.", "Up to 8 eV, the mean ε₂ of the transitions between bands has a local peak of 10 at 3.2 eV. For light polarised across c, the ε₂ of the transitions between bands is already over 1 at 0.3 eV, the lowest energy that is looked at, so no onset is given. A clear window, in which it stays under 1 just above the plasmon, is looked for only where the plasmon lies under 5 eV.", "At 633 nm, depending on the polarisation, it reflects 50% across c and 56% along c, a contrast of 6 points.", "Between 0.5 and 5 eV, a small sphere of it in water absorbs with its most prominent peak at 2.55 eV, where its cross-section for each volume is 35 μm² per μm³ and ε is −1.5 + 6.7i for the polarisation that absorbs most. By 5 eV that cross-section has risen further, to 65. The sphere's plasmon needs ε₁ near −3.5 and a small ε₂.", "From 3.34 eV to 3.73 eV, ε₁ is negative for one polarisation and positive for another, and that is the widest of several such stretches. But to count as hyperbolic it has to be larger in size than ε₂ in both, and no such range is 0.05 eV wide. Within that stretch it comes nearest at 3.44 eV, where ε is 1.8 + 9.9i across c and −0.83 + 9.9i along c."]}, "run_times": {"this_property": ["r²SCAN single point with independent-particle optics (10 atoms, 256 k-points, 128-point k-mesh for the optics, 184 bands, k·p interpolation between the k-points): 2.8 min on 4 vCPUs (AMD EPYC)."]}}